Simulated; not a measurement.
{"material": "amorphous SiO₂/largely crystalline HfO₂ with an oxide layer of 50% Tb and 50% Zr", "family": "dipole layers between amorphous silica and largely crystalline hafnia", "design": {"dopant": "Zr", "codopant": "Tb", "share": 50}, "added_cations_1e14_per_cm2": {"Tb": 3.63, "Zr": 3.63}, "method": "Learned potentials made this structure. NEP89 quenched the two films, and PET-MAD relaxed them, and then, with every mass set to 25 u, melted the middle of the stack at 5000 K, held it at 3200 K for 4.5 ps, cooled it to 1400 K in 9 ps and then to 100 K, and relaxed it. r²SCAN in our DFT code at 500 eV (PAW, Γ point, dipole correction) then relaxed it for up to 12 steps, towards 0.12 eV/Å. Atoms tagged 0 stayed where the potentials put them, and those tagged 2 moved as one body. The undoped stacks' and crystalline oxides' values were calculated beforehand in our DFT code, with the same PAW files. A threshold shift is the vacuum step of a blank, which is the same stack with a layer of HfO₂, less this stack's. The learned potential is poor for open 4f shells, so it melted Y in place of Tb, and only the DFT relaxation tells the two apart. There Tb is trivalent, with its 4f electrons held in the core, so their levels are left out of the gap.", "check_against_measurements": "This method missed its check: for six elements, differences between mean shifts were 0.32 V off, where 0.25 was allowed and predicting no change gives 0.44. That supports a large change's direction, and not its size. The other quantities are unchecked. No measured shift was compared for Tb. No measured shift was compared for Zr.", "limits": "There is no silicon channel, gate metal or fixed charge, and the layer was put at the interface by hand. The potentials have no explicit long-range electrostatics. PET-MAD's energies favour large dipoles more than r²SCAN's do, so it probably exaggerates differences between layers. The slab's free faces can set its gap. The melt's height is fixed by an assumed volume for each oxide, which the added thickness mostly repeats.", "note": "This is one small glass. Its step scatters from glass to glass by 0.6 to 1.2 V, depending on the layer, so only the mean of many is a prediction. A state's shares are as our DFT code divides it among the atoms, and another division would give other shares.", "caution": "Some of these results are doubtful; see the notes after them.", "zero_of_the_shifts": "The blank only adds HfO₂ to HfO₂, which should shift nothing, yet its vacuum step lies 0.26 ± 0.05 V from that of the stack with no layer, for an unknown cause. So the zero of these shifts is unsure by about that much, and those from the blank were mostly more negative than the measured ones.", "threshold_shift_of_all_cells_V": {"mean": -0.348, "standard_error": 0.06, "cells": 125, "mean_from_the_stack_with_no_layer": -0.085}, "r2SCAN": {"vacuum_step_hafnia_less_silica_eV": -0.938, "slab_gap_eV": 3.989, "highest_filled_state_shares": {"O": 0.95, "Si": 0.0, "Hf": 0.04, "Zr": 0.01, "Tb": 0.0}, "lowest_empty_state_shares": {"O": 0.34, "Si": 0.02, "Hf": 0.05, "Zr": 0.55, "Tb": 0.05}, "threshold_shift_V": -0.555, "largest_force_left_eV_per_angstrom": 1.002, "dopants": {"Tb": {"effective_coordination_number": 5.01, "oxygen_bond_angstrom": 2.272, "share_of_its_oxygens_on_Si": 0.44, "share_of_its_oxygens_on_Hf": 0.67}, "Zr": {"effective_coordination_number": 5.35, "oxygen_bond_angstrom": 2.104, "share_of_its_oxygens_on_Si": 0.27, "share_of_its_oxygens_on_Hf": 0.64}}, "Si_O_Si_bridges": 41, "oxygens_on_one_Si": 14, "O_O_bonds": 0}, "HSE06_on_that_structure": {"vacuum_step_hafnia_less_silica_eV": -1.028, "slab_gap_eV": 5.112}, "structure_from_the_learned_potentials": {"cell_angstrom": [10.5, 10.5, 29.0], "elements": "O Si Si O O Si Si O O Si O O Si O O O O O Si O O O O O O O O O Si O O Si O O O Si Si O O O Si O O O Si O O Si O O Si Si Si O Si O O O O Si O O Si Si Si O Si Si O O O O Hf Hf O Hf Hf O O O Hf Hf O O O O O O O O O O Hf O O O Hf Hf Hf O O O O O O Hf O Hf O O O O O O O O O Hf Hf Hf O O O Hf O O O Hf O O Hf Hf Hf O O Hf O O Hf O O Hf O Hf O O O Zr O O O Zr Zr Tb Zr O Tb O O Tb O O O Tb O O", "tags": "1000101111101001001100001010101011101111000010000101110001101010001001101211121122121222121222211212211122211212112222212111111212112122221111221111111111111111111111", "positions_angstrom": [[10.146, 0.096, 9.96], [2.773, 7.508, 6.13], [5.548, 6.995, 6.934], [3.584, 1.217, 7.875], [1.784, 2.071, 9.893], [3.217, 6.475, 8.64], [9.757, 5.102, 10.635], [4.883, 3.55, 13.273], [3.9, 0.39, 10.328], [3.963, 10.192, 11.802], [8.497, 2.465, 9.163], [2.497, 7.604, 7.729], [1.538, 2.98, 11.226], [8.548, 8.969, 5.972], [0.393, 4.509, 6.708], [1.161, 1.99, 12.438], [6.854, 7.806, 7.446], [10.115, 5.268, 9.071], [3.283, 1.566, 9.416], [5.437, 9.52, 12.145], [9.142, 8.653, 8.542], [6.147, 5.694, 6.172], [2.276, 0.732, 5.742], [8.913, 0.657, 7.509], [0.524, 4.237, 11.16], [10.33, 0.14, 5.364], [2.899, 8.98, 11.7], [8.212, 4.478, 7.416], [0.684, 8.136, 16.399], [4.796, 1.503, 5.592], [8.473, 4.21, 11.101], [2.027, 4.667, 6.662], [2.832, 6.76, 10.213], [8.991, 9.441, 12.029], [4.024, 2.943, 9.642], [0.05, 9.358, 8.962], [5.384, 3.71, 9.649], [6.571, 0.097, 14.346], [2.922, 3.661, 11.818], [1.07, 7.346, 12.417], [6.69, 4.342, 6.873], [7.545, 0.778, 5.248], [4.416, 7.71, 5.977], [2.776, 3.269, 6.252], [8.849, 0.098, 10.94], [5.593, 3.934, 8.015], [2.401, 5.958, 5.694], [9.656, 5.201, 7.524], [9.346, 6.672, 6.913], [8.637, 1.608, 11.685], [8.824, 0.057, 5.977], [4.258, 4.588, 12.145], [1.927, 7.853, 11.079], [0.899, 8.394, 9.946], [1.202, 10.078, 6.07], [2.55, 5.073, 8.15], [4.798, 6.534, 8.294], [9.33, 6.504, 11.301], [5.108, 4.891, 10.767], [6.364, 1.635, 6.005], [6.409, 2.746, 10.479], [6.475, 1.238, 7.588], [8.008, 2.751, 10.677], [3.366, 1.736, 6.359], [7.773, 1.135, 8.571], [0.888, 9.844, 7.66], [6.054, 9.224, 13.62], [8.456, 7.984, 7.238], [6.737, 3.186, 5.76], [3.915, 5.93, 12.964], [7.577, 0.145, 9.86], [1.851, 8.677, 5.476], [4.823, 3.693, 19.547], [4.655, 2.319, 23.326], [8.24, 10.312, 17.755], [8.216, 3.811, 19.637], [1.164, 10.323, 19.003], [2.904, 1.17, 23.75], [9.976, 4.765, 20.14], [9.02, 0.748, 15.252], [2.902, 10.236, 22.222], [6.407, 10.235, 22.221], [6.984, 4.43, 14.863], [4.654, 3.572, 21.744], [3.568, 5.925, 15.732], [6.406, 8.862, 23.691], [9.905, 8.861, 23.702], [8.165, 8.824, 21.739], [9.468, 3.388, 15.928], [2.902, 6.423, 23.751], [6.503, 10.293, 19.94], [4.654, 0.847, 21.935], [9.902, 4.981, 22.227], [8.154, 6.1, 21.931], [6.405, 1.17, 23.749], [2.898, 9.829, 20.024], [8.15, 9.143, 19.573], [4.654, 7.569, 23.323], [3.843, 9.168, 16.249], [1.146, 8.823, 21.739], [8.157, 3.574, 21.742], [9.904, 10.087, 20.041], [3.893, 7.841, 17.639], [1.908, 3.991, 17.713], [1.153, 0.85, 21.934], [2.901, 4.983, 22.229], [4.653, 6.097, 21.936], [1.11, 3.565, 19.609], [6.469, 4.997, 20.08], [6.406, 3.611, 23.697], [2.944, 4.294, 20.125], [8.156, 0.85, 21.931], [6.619, 2.509, 19.507], [4.767, 5.157, 18.129], [1.153, 3.572, 21.747], [2.9, 8.862, 23.691], [6.404, 6.422, 23.75], [8.156, 2.317, 23.324], [6.404, 4.984, 22.226], [6.653, 6.359, 18.341], [4.655, 8.822, 21.739], [4.374, 2.136, 18.312], [9.596, 2.544, 18.941], [6.017, 0.924, 18.265], [9.718, 8.511, 15.674], [2.664, 6.73, 19.488], [8.323, 7.459, 18.675], [8.156, 7.569, 23.322], [0.489, 0.966, 17.342], [9.9, 3.609, 23.7], [9.172, 1.741, 17.151], [2.948, 2.474, 13.811], [1.151, 7.57, 23.323], [9.545, 6.124, 14.271], [9.901, 6.418, 23.751], [9.904, 10.231, 22.224], [9.904, 1.166, 23.752], [1.152, 6.098, 21.935], [3.954, 8.131, 19.755], [5.882, 7.755, 19.506], [7.046, 1.962, 16.841], [2.831, 5.871, 17.661], [2.904, 3.612, 23.702], [1.153, 2.316, 23.329], [1.973, 8.551, 15.448], [4.906, 8.467, 14.542], [0.98, 6.499, 16.517], [9.418, 7.602, 12.899], [7.369, 8.218, 13.817], [3.687, 0.777, 12.961], [2.952, 0.038, 17.353], [2.472, 1.95, 17.047], [8.48, 5.228, 15.842], [1.862, 6.108, 14.321], [7.986, 9.668, 15.788], [4.043, 2.332, 15.558], [6.095, 2.335, 14.893], [1.815, 1.774, 19.251], [5.712, 9.952, 16.842], [5.408, 6.164, 14.726], [1.576, 4.013, 14.169], [6.924, 6.678, 16.325], [1.648, 1.615, 15.139], [10.404, 2.36, 14.189], [0.765, 8.745, 17.88], [8.018, 4.803, 17.872]]}, "structure_after_r2SCAN": {"cell_angstrom": [10.5, 10.5, 29.0], "elements": "O Si Si O O Si Si O O Si O O Si O O O O O Si O O O O O O O O O Si O O Si O O O Si Si O O O Si O O O Si O O Si O O Si Si Si O Si O O O O Si O O Si Si Si O Si Si O O O O Hf Hf O Hf Hf O O O Hf Hf O O O O O O O O O O Hf O O O Hf Hf Hf O O O O O O Hf O Hf O O O O O O O O O Hf Hf Hf O O O Hf O O O Hf O O Hf Hf Hf O O Hf O O Hf O O Hf O Hf O O O Zr O O O Zr Zr Tb Zr O Tb O O Tb O O O Tb O O", "tags": "1000101111101001001100001010101011101111000010000101110001101010001001101211121122121222121222211212211122211212112222212111111212112122221111221111111111111111111111", "positions_angstrom": [[10.167, 0.159, 9.897], [2.773, 7.508, 6.13], [5.548, 6.995, 6.934], [3.584, 1.217, 7.875], [1.666, 2.26, 9.553], [3.217, 6.475, 8.64], [9.599, 5.185, 10.596], [4.59, 3.749, 12.977], [3.518, 0.292, 10.236], [3.928, 10.173, 11.678], [8.462, 2.501, 9.119], [2.497, 7.604, 7.729], [1.379, 3.038, 10.954], [8.548, 8.969, 5.972], [0.393, 4.509, 6.708], [1.291, 1.892, 12.08], [6.854, 7.806, 7.446], [10.115, 5.268, 9.071], [3.142, 1.564, 9.356], [5.434, 9.535, 11.788], [9.142, 8.653, 8.542], [6.147, 5.694, 6.172], [2.276, 0.732, 5.742], [8.913, 0.657, 7.509], [0.119, 4.032, 11.166], [10.33, 0.14, 5.364], [2.89, 8.945, 11.792], [8.212, 4.478, 7.416], [0.685, 8.291, 16.005], [4.796, 1.503, 5.592], [8.198, 4.417, 10.906], [2.027, 4.667, 6.662], [2.811, 6.772, 10.187], [9.136, 9.666, 12.086], [4.077, 2.763, 9.754], [0.05, 9.358, 8.962], [5.346, 3.663, 9.623], [6.751, -0.093, 13.952], [2.635, 3.958, 11.408], [1.018, 7.331, 12.33], [6.69, 4.342, 6.873], [7.545, 0.778, 5.248], [4.416, 7.71, 5.977], [2.776, 3.269, 6.252], [8.916, 0.218, 10.926], [5.593, 3.934, 8.015], [2.401, 5.958, 5.694], [9.656, 5.201, 7.524], [9.346, 6.672, 6.913], [8.707, 1.78, 11.633], [8.824, 0.057, 5.977], [3.973, 4.771, 11.827], [1.931, 7.858, 11.087], [0.937, 8.455, 9.945], [1.202, 10.078, 6.07], [2.55, 5.073, 8.15], [4.798, 6.534, 8.294], [9.308, 6.623, 11.193], [4.985, 4.955, 10.548], [6.364, 1.635, 6.005], [6.378, 2.74, 10.503], [6.475, 1.238, 7.588], [7.973, 2.871, 10.608], [3.366, 1.736, 6.359], [7.773, 1.135, 8.571], [0.888, 9.844, 7.66], [6.121, 9.088, 13.203], [8.456, 7.984, 7.238], [6.737, 3.186, 5.76], [3.643, 6.1, 12.647], [7.608, 0.196, 9.896], [1.851, 8.677, 5.476], [4.802, 3.959, 19.056], [4.59, 2.661, 22.778], [8.091, 10.705, 17.403], [8.166, 4.123, 19.127], [1.057, 10.485, 18.645], [2.838, 1.512, 23.202], [9.919, 5.088, 19.597], [9.018, 0.743, 14.974], [2.836, 10.578, 21.675], [6.342, 10.576, 21.673], [6.879, 4.337, 14.264], [4.589, 3.914, 21.196], [3.422, 5.881, 15.441], [6.341, 9.204, 23.143], [9.84, 9.203, 23.154], [8.1, 9.166, 21.191], [9.412, 3.433, 15.44], [2.837, 6.765, 23.203], [6.309, 10.569, 19.405], [4.589, 1.189, 21.387], [9.837, 5.323, 21.679], [8.089, 6.441, 21.383], [6.34, 1.512, 23.201], [2.884, 10.127, 19.551], [7.918, 9.369, 19.04], [4.589, 7.911, 22.775], [3.888, 9.268, 15.758], [1.081, 9.165, 21.191], [8.092, 3.916, 21.194], [9.739, 10.333, 19.536], [4.242, 7.943, 17.12], [1.79, 4.14, 17.208], [1.088, 1.192, 21.386], [2.836, 5.324, 21.681], [4.588, 6.438, 21.388], [0.994, 3.764, 19.06], [6.434, 5.3, 19.542], [6.341, 3.953, 23.149], [2.86, 4.722, 19.416], [8.091, 1.192, 21.383], [6.589, 2.794, 18.954], [4.796, 5.346, 17.608], [1.088, 3.914, 21.199], [2.835, 9.204, 23.143], [6.339, 6.763, 23.202], [8.091, 2.659, 22.776], [6.339, 5.325, 21.678], [6.537, 6.64, 17.704], [4.59, 9.164, 21.191], [4.275, 2.389, 17.906], [9.554, 2.833, 18.475], [5.919, 1.243, 17.726], [9.773, 8.552, 15.103], [2.824, 7.223, 19.054], [8.072, 8.124, 17.439], [8.091, 7.911, 22.774], [0.446, 1.141, 16.979], [9.835, 3.951, 23.153], [9.13, 1.9, 16.747], [2.86, 2.506, 13.507], [1.086, 7.912, 22.776], [9.591, 6.08, 14.04], [9.836, 6.76, 23.203], [9.839, 10.573, 21.676], [9.839, 1.508, 23.204], [1.087, 6.44, 21.387], [4.127, 8.592, 19.181], [6.122, 8.009, 19.168], [6.965, 2.242, 16.299], [2.808, 5.998, 17.402], [2.839, 3.954, 23.154], [1.088, 2.658, 22.781], [2.016, 8.69, 15.122], [4.946, 8.436, 14.15], [1.009, 6.694, 16.281], [9.368, 7.712, 12.844], [7.322, 7.971, 13.185], [3.878, 0.82, 12.81], [3.027, 0.137, 16.946], [2.428, 2.035, 16.671], [8.303, 5.184, 15.316], [1.652, 6.017, 14.122], [7.965, 9.702, 15.582], [4.015, 2.383, 15.204], [6.004, 2.247, 14.34], [1.742, 1.974, 18.829], [5.736, 10.181, 16.358], [5.201, 6.002, 14.29], [1.427, 3.924, 13.815], [6.778, 6.655, 15.683], [1.614, 1.573, 14.768], [10.309, 2.251, 13.755], [0.618, 8.997, 17.44], [7.992, 5.177, 17.406]]}, "notes_on_the_results": {"known_limit": "Where our DFT code holds a lanthanide's 4f shell in the core, it uses pslibrary's PAW files with an added f projector. That projector was set by agreement with VASP, so a repeat in VASP isn't wholly independent. "}, "run_times": ["melt and quench of 2 cells with the learned potential PET-MAD, 64 runs (166 atoms): 2,493 to 5,575 s each on 4 vCPUs (AMD EPYC, Intel Xeon).", "r²SCAN relaxation in our DFT code, 127 runs (166 atoms): 112 to 939 s each on 16 vCPUs (AMD EPYC, Intel Xeon).", "HSE06 single point in our DFT code, 4 runs (166 atoms): 434 to 899 s each on 16 vCPUs (AMD EPYC, Intel Xeon)."]}